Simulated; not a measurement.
{"formula": "MgCdTe2", "space_group": "Cm", "property": "point defect", "of": {"defect": "Te on Cd's site", "site": ["Cd", "2a", 0.7504, 0, 0.2471]}, "method": {"name": "r²SCAN+rVV10 supercell at one k-point, searched from several starting structures in PBEsol, corrected for its size, and set against HSE06's band edges", "program": "VASP 6.6.1, with our DFT code for the band edges and the permittivity, and pydefect 0.10.1 for the correction", "known_error": "This sort of defect wasn't checked systematically, but donors' levels deeper than 0.1 eV were 0.4 eV from measured ones on average, and anion vacancies' 0.6 eV; formation energies were 0.5 eV off for Schottky and Frenkel pairs, nearly all in halides, and a like calculation of neutral oxygen vacancies was 0.8 eV off."}, "notes": ["Charges from +4 to −2 were calculated, in a supercell of 48 atoms whose images lie 12.1 Å apart. There, at one mean-value k-point, away from Γ, VASP relaxed 31 defect structures with PBEsol, and then, with r²SCAN+rVV10, the best at each charge that the defect held. A relaxation stops, often at its first step in the second functional, once it is predicted to gain under 4 meV more in the first or 8 meV in the second, and that gain is counted. One that runs out of steps may have up to 50 meV left. The size correction (after Kumagai and Oba) uses a static permittivity of 8.6 to 8.7 by axis. Of two sites it is on the one that is lowest at a charge of +4, by 0.02 eV in PBEsol. Its other charges were started only there, and on another site its levels may differ.", "The remaining notes are on the crystal's structure and ground state.", "The gap in r²SCAN+rVV10 is typically 20 to 30% too narrow, by our tests.", "With spin–orbit coupling a gap in r²SCAN+rVV10 is usually too narrow, so it needn't be nearer the real one than the gap without."], "caution": "Some of these results are doubtful; see the notes after them.", "structure": {"cell": {"a": 15.197, "b": 4.586, "c": 7.92, "beta": 100.07}, "sites": [["Mg", "2a", 0, 0, 0], ["Mg", "2a", 0.2507, 0, 0.7508], ["Cd", "2a", 0.5011, 0, 0.5003], ["Cd", "2a", 0.7504, 0, 0.2471], ["Te", "2a", 0.065, 0, 0.6922], ["Te", "2a", 0.3123, 0, 0.4398], ["Te", "2a", 0.5613, 0, 0.1826], ["Te", "2a", 0.814, 0, 0.9322]], "relaxed_in": "r²SCAN+rVV10", "starting_structure": "a calculated one from the Alexandria database"}, "values": {"host_band_gap_eV": 2.39, "stable_charges": [2, 1, 0, -1, -2], "transition_levels": [{"charges": "+2/+1", "above_valence_band_eV": 0.28, "below_conduction_band_eV": 2.11}, {"charges": "+1/0", "above_valence_band_eV": 0.71, "below_conduction_band_eV": 1.68}, {"charges": "0/-1", "above_valence_band_eV": 1.59, "below_conduction_band_eV": 0.8}, {"charges": "-1/-2", "above_valence_band_eV": 1.64, "below_conduction_band_eV": 0.75}], "formation_energy_with_fermi_level_at_valence_band_top_eV": {"+2": 0.76, "+1": 1.04, "0": 1.75, "-1": 3.34, "-2": 4.98}, "formation_energy_with_fermi_level_in_mid_gap_eV": 1.75, "growth_for_these_energies": {"favours_the_defect": "most", "chemical_potentials_from_elements_at_0_K_eV": {"Te": -0.09, "Cd": -0.94}, "in_equilibrium_with": ["solid CdTe from the Materials Project", "solid MgTe from the Materials Project", "solid MgTe₂ from the Materials Project"]}, "opposite_growth": {"chemical_potentials_from_elements_at_0_K_eV": {"Te": -1.03, "Cd": 0.0}, "in_equilibrium_with": ["elemental Cd", "solid CdTe from the Materials Project"], "adds_to_formation_energy_eV": 1.89}, "unpaired_electrons": {"+2": 0, "+1": 1, "0": 0, "-1": 1, "-2": 0}, "capture_of_a_carrier": {"charge_before": -1, "captures": "hole", "zero_phonon_line_eV": 1.59, "relaxation_energy_eV": 0.85, "mean_phonon_energy_meV": 10, "huang_rhys_factor": 83.0, "classical_barrier_to_nonradiative_capture_eV": 0.16, "emission_peak_if_radiative_eV": 0.75, "emission_width_at_300_K_eV": 0.5}}, "ground_state": {"method": "r²SCAN+rVV10", "program": "our DFT code", "energy_above_hull_meV_per_atom": 2, "magnetic_order": "none"}, "notes_on_the_results": {"notes": ["Aligned by the mean electrostatic potential, HSE06's valence-band top lies 0.25 eV below r²SCAN+rVV10's, and its conduction-band bottom 0.10 eV above r²SCAN+rVV10's, whose gap is 2.04 eV with the supercell's settings. These values leave out spin–orbit coupling, which narrows the ground state's gap by 0.25 eV. Unless it is said below, a deep level stays put while those edges move, so its depth changes by that edge's shift.", "At a charge of +2, it has 4 Te at 2.94 to 3.01 Å, where Cd had 4 Te at 2.83 Å. At a charge of +1, with one unpaired electron and 87% of the atoms' spin on two Te, it has 4 Te at 2.94 to 3.38 Å, where Cd had 4 Te at 2.83 Å, and lies 0.7 Å off the site. At a charge of 0, it has 3 Te at 2.95 Å, where Cd had 4 Te at 2.83 Å (of which 1 Te is now 3.70 Å away), and lies 1.1 Å off the site. At a charge of −1, with one unpaired electron and 61% of the atoms' spin on one Te, it has 3 Te at 2.94 to 3.41 Å and 2 Mg at 3.39 to 3.58 Å, where Cd had 4 Te at 2.83 Å (of which 1 Te is now 3.73 Å away), and lies 1.4 Å off the site, and one Te atom has moved 0.8 Å away from the defect's site. At a charge of −2, it has 2 Te at 2.84 to 3.16 Å and 2 Mg at 2.90 Å, where Cd had 4 Te at 2.83 Å (of which 2 Te are now 3.86 Å away), and lies 1.8 Å off the site, and one Te atom has moved 1.3 Å away from the defect's site.", "These energies put the crystal 2 meV per atom above its competing phases of other formulas, which is within the functional's error, so it is taken as level with them, which narrows the chemical potentials' range or fixes them.", "At a charge of −1 the defect can capture a hole from the valence-band top, which frees 1.59 eV. The atoms then move, by 12.5 amu^½ Å in mass-weighted distance, and give 0.85 eV to phonons, so the emission peaks at 0.75 eV. Of that relaxation, 0.08 eV is the correction for the cell's size, mostly for the ions' polarisation beyond it. The motion and its forces are only those within the cell. By the forces that set off that motion, the phonons' mean energy is 10 meV, and so the Huang–Rhys factor is 83. That makes the band 0.22 eV wide at half its height in the cold, and 0.50 eV at 300 K. The two states' parabolas cross 0.16 eV up, which is the classical barrier to capture without light. Any error in HSE06's gap passes into these energies. Stiff modes rule the phonons' mean energy, so the Huang–Rhys factor is a lower bound. In our tests in GaN, this method's emission peaks were 0.15 to 0.9 eV too low.", "That near the valence-band top, and at so high a charge, (+2/+1) may not lie in the gap at all, given the error of the correction for the cell's size.", "The charge −1 is stable by only 0.02 eV, which is within this method's error, so it may not be stable at all. Only the nearest neighbours are listed, so longer bonds may be left out."]}, "run_times": {"this_property": ["Our DFT code, r²SCAN single point, 2 runs (8 atoms): 9 s (36 k-points) and 25 s (128 k-points) on 4 vCPUs.", "Our DFT code, r²SCAN single point with band energies (8 atoms, 36 k-points, bands at 100 k-points): 13 s on 16 vCPUs (AMD EPYC).", "Our DFT code, r²SCAN single point with band energies, 4 runs (8 atoms): from 8 s (36 k-points, bands at 10 k-points) to 24 s (80 k-points, bands at 4 k-points) on 4 vCPUs (AMD EPYC), summing to 51 s.", "Our DFT code, HSE06 single point with band energies (8 atoms, 36 k-points, bands at 1 k-point): 64 s on 16 vCPUs (AMD EPYC).", "Our DFT code, r²SCAN DFPT Γ-point phonons, permittivity and Born charges with their ground state (8 atoms, 72 k-points, further k-points of its own for the field's response): 1.8 min on 16 vCPUs (AMD EPYC).", "pydefect, finite-size charge corrections, 29 runs: 2 to 3 s each on 4 vCPUs (AMD EPYC), summing to 62 s.", "Its runs, timed or not, include those on the perfect crystal, and any on an element, but not those behind its hull of competing phases."]}}